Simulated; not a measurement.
{"formula": "La2Pt3As", "space_group": "Fmmm", "property": "Bader charges", "method": {"name": "r²SCAN, with Bader's analysis of the density", "program": "our DFT code", "known_error": "In our tests on over 100 crystals, our DFT code's and VASP's mean charges of an element differed by 0.01 e in the median, and by about 0.3 e at most, in perchlorates, where our DFT code's match a calculation with all the electrons."}, "notes": ["A Bader charge is not an oxidation state: in a salt it's usually smaller, and in an alloy it also counts how the atoms share the space.", "Our own script averages the atoms' charges, and gives any maximum of the density on a bond between two like atoms of a non-metal or metalloid to those atoms.", "Electrons between the atoms, as in an electride, count as an atom's unless the density has a maximum there.", "The values leave out spin–orbit coupling."], "values": {"mean_charges_e": {"La": 1.73, "Pt": -0.96, "As": -0.57}, "mean_basin_volumes_Å3": {"La": 20.8, "Pt": 24.5, "As": 21.7}}, "structure": {"cell": {"a": 8.076, "b": 8.849, "c": 15.306}, "sites": [["La", "8f", 0.25, 0.25, 0.25], ["La", "8g", 0.2395, 0, 0], ["Pt", "8i", 0, 0, 0.1705], ["Pt", "16m", 0, 0.2434, 0.4148], ["As", "8i", 0, 0, 0.3339]], "relaxed_in": "r²SCAN", "starting_structure": "a calculated one from the Alexandria database"}, "ground_state": {"method": "r²SCAN", "program": "our DFT code", "energy_above_hull_meV_per_atom": 59, "magnetic_order": "none"}, "run_times": {"this_property": ["Our DFT code, r²SCAN single point with Bader charges (12 atoms, 360 k-points): 36 s on 16 vCPUs (Intel Xeon)."]}}